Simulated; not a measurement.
{"series": "Crystals of M(C10H14)(acac)2 (C10H14 is CC1=CCC2C=CCC1C2; acac is CC(=O)C=C(C)[O-])", "what_changes": "the metal M, or the crystal's form", "about": "These values are gathered from the members' own records, and the series may have further members that aren't given here. A pair of members is compared in the methods that have both. The methods disagree on it if two put it in opposite orders, each by more than any stated margin, and it's otherwise too close to tell if one is within that margin. Signs are counted likewise. A percentage is null where the mean size is within the margin. Agreement between methods doesn't show that they're right.", "quantities": [{"quantity": "the static energy of sublimation, in kJ/mol", "methods_and_checks": ["Plane-wave PAW DFT in VASP 6.6.1, at 520 eV, without spin–orbit coupling. rev-vdW-DF2 relaxed the crystal, with its cell and in its starting symmetry unless a mode at Γ proved clearly unstable, and the free molecule. r²SCAN-D4, r²SCAN+rVV10 and, in all but the dearest crystals, PBE0-D4 are single points on those structures. The compound is taken to stay this crystal and to evaporate whole: melting, other crystal forms, the loss of a ligand and decomposition weren't calculated, so a value doesn't show that it can be sublimed. In a check against measurements, rev-vdW-DF2 met our marks for enthalpies and temperatures, but missed our mark for changes between like compounds. They're mostly halides, carbonyls, cyclopentadienyls and β-diketonates, with no amide or alkoxide. Some vibrations, single points and gases' shapes were redone after its first scores. On 69 measured crystals the enthalpy's mean error was 13% in rev-vdW-DF2, 13% in r²SCAN-D4, 19% in r²SCAN+rVV10 and 11% in PBE0-D4, with biases of +8%, +3%, +17% and +3%. Part of that is the measurements', as two of one compound differ by 13% on average, in the 39 that have several. In rev-vdW-DF2 the change between 92 like pairs was off by 14 kJ/mol (81% of its mean size), with the right sign in 40 of the 53 changes of 10 kJ/mol or more. On 29, the kelvins at which a measured pressure is reached were off by 8%, 12%, 8% and 12%, in that order of methods, and the pressures by a mean 1.0, 1.6, 1.0 and 1.7 powers of ten. For the 16 metal-organics, hypothetical packings included, log10 of the calculated pressure over the measured one averaged +1.2, +1.9, +0.1 and +2.4, and 9 M(acac)3's entropies of sublimation were 12 to 20% too high, which r²SCAN+rVV10's high enthalpies offset. Hypothetical packings were off by 24% in 25 enthalpies and 15% in 6 temperatures, in rev-vdW-DF2. The worst temperature, ZrBr4's, was off by -44%."], "members": [{"member": "Ru(C10H14)(acac)2 in P2_1, COD 1512071", "rev-vdW-DF2": 128.0, "r²SCAN-D4": 115.0, "r²SCAN+rVV10": 135.0, "PBE0-D4": 110.0}, {"member": "Ru(C10H14)(acac)2 in P2_1/c, COD 1512070", "rev-vdW-DF2": 132.3, "r²SCAN-D4": 119.0, "r²SCAN+rVV10": 138.8, "PBE0-D4": 113.3}, {"member": "Os(C10H14)(acac)2 in P2_1/c, hypothetical, packed as its analogue in COD 1512070", "rev-vdW-DF2": 133.7, "r²SCAN-D4": 120.6, "r²SCAN+rVV10": 140.2, "PBE0-D4": 116.0}], "agreement": {"margin": 2.0, "all methods": {"on_each_member's_sign": {"agree": 3, "disagree": 0}, "on_each_pair's_order": {"agree": 2, "disagree": 0, "too_close_to_tell": 1}}, "r²SCAN-D4 against rev-vdW-DF2": {"on_each_member's_sign": {"agree": 3, "disagree": 0}, "on_each_pair's_order": {"agree": 2, "disagree": 0, "too_close_to_tell": 1}, "mean_difference": -13.1, "mean_absolute_difference_as_percent_of_the_mean_size": 10.0, "mean_absolute_difference_in_changes_between_members_as_percent_of_their_mean_size": 5.3}, "r²SCAN+rVV10 against rev-vdW-DF2": {"on_each_member's_sign": {"agree": 3, "disagree": 0}, "on_each_pair's_order": {"agree": 2, "disagree": 0, "too_close_to_tell": 1}, "mean_difference": 6.67, "mean_absolute_difference_as_percent_of_the_mean_size": 5.1, "mean_absolute_difference_in_changes_between_members_as_percent_of_their_mean_size": 8.8}, "PBE0-D4 against rev-vdW-DF2": {"on_each_member's_sign": {"agree": 3, "disagree": 0}, "on_each_pair's_order": {"agree": 2, "disagree": 0, "too_close_to_tell": 1}, "mean_difference": -18.2, "mean_absolute_difference_as_percent_of_the_mean_size": 13.9, "mean_absolute_difference_in_changes_between_members_as_percent_of_their_mean_size": 22.8}}}]}